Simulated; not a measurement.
{"formula": "MnCo2", "space_group": "I4/mmm", "property": "plasma frequency and Fermi velocity", "method": {"name": "r²SCAN", "program": "The DFT code and BoltzTraP2 26.3.1", "known_error": "In our tests on 28 metals, its plasma frequencies missed the measured ones by 13% in the median and were mostly too high, most of all in the magnets Fe and FeSn, at 1.7 and 2.6 times the measured."}, "notes": ["BoltzTraP2 interpolated the bands from 525 irreducible k-points. The sums over the Fermi surface are at 300 K, without spin–orbit coupling. The plasma frequency is Drude's, unscreened. All electrons are taken to have one mean free path λ, which isn't calculated. Correlations that make electrons heavier are left out.", "These are the figures of the magnetic order that is given, and can change much with that order.", "The remaining notes are on the crystal's structure and ground state.", "r²SCAN puts the magnetic metals Cr, Fe and Co too low in energy beside many of their compounds, so one that has been made can seem unstable, most of all where that element is among its competing phases.", "r²SCAN can give a metal moments that are too large, or that the real one lacks, and can choose the wrong order.", "r²SCAN's large moments on Mn made several metals' volumes over 5% too large in our tests."], "caution": "The crystal's structure or ground state is in some doubt; see the notes after the results.", "values": {"plasma_frequency_eV": 5.35, "rms_fermi_velocity_1e5_m_per_s": 6.2, "resistivity_times_mean_free_path_1e-16_ohm_m2": 12.9, "lowest_plasma_frequency_eV": 5.16, "highest_plasma_frequency_eV": 5.72, "resistivity_times_mean_free_path_along_best_axis_1e-16_ohm_m2": 12.4, "resistivity_times_mean_free_path_along_worst_axis_1e-16_ohm_m2": 13.1, "spin_polarisation_of_current_percent": 77}, "structure": {"cell": {"a": 2.853, "c": 8.674}, "sites": [["Mn", "2a", 0, 0, 0], ["Co", "4e", 0, 0, 0.3243]], "relaxed_in": "r²SCAN", "starting_structure": "a calculated one from the Alexandria database"}, "ground_state": {"method": "r²SCAN", "program": "dft", "energy_above_hull_meV_per_atom": 13, "magnetic_order": "ferromagnetic"}, "notes_on_the_results": {"notes": ["The plasma frequency is 5.16 eV in the ab plane and 5.72 along c, with a root mean square of 5.35.", "The resistivity times λ is 13.1 × 10⁻¹⁶ Ω m² in the ab plane and 12.4 along c, with a harmonic mean of 12.9.", "The mean plasma frequency is 5.03 eV for the majority spin and 1.82 eV for the minority spin, which add in squares. In these sums the two spins have 0.13 and 0.21 states per eV and atom, with root-mean-square velocities of 9.43 and 2.69 × 10⁵ m/s. With one relaxation time, the current's spin polarisation is 77%, in favour of the majority spin.", "The remaining notes are on the crystal's structure and ground state.", "The crystal lies 13 meV per atom above another structure of this formula, one from our own calculations in space group Cmmm."]}, "run_times": {"this_property": ["r²SCAN single point with band energies, 2 runs (3 atoms, 6,561 k-points, spin-polarised): 23 s (bands at 187 k-points) and 29 s (bands at 320 k-points) on 4 vCPUs (AMD EPYC).", "r²SCAN single point with band energies (3 atoms, 6,561 k-points, bands at 525 k-points, spin-polarised): 10 s on 16 vCPUs (AMD EPYC).", "BoltzTraP2, band interpolation and Boltzmann transport, 2 runs (3 atoms): 12 s (8 bands, 187 irreducible k-points) and 14 s (7 bands, 525 irreducible k-points) on 4 vCPUs (AMD EPYC).", "Together these used 7.9 vCPU-minutes."]}}